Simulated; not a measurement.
{"material": "CoZn₁₃ on β-Ga₂O₃(001)", "family": "contacts to zinc oxide and gallium oxide", "design": {"semiconductor": "beta-Ga2O3", "face": "(001)", "contact": "CoZn13"}, "name": "CoZn₁₃ on β-Ga₂O₃(001)", "semiconductor": "beta-Ga2O3", "semiconductor_face": "(001)", "contact": "CoZn13", "contact_structure": "relaxed from COD 2310277", "contact_space_group": "C2/m", "spin": "none, so any magnetic order is left out", "terminating_element": null, "segregated_element": null, "method": "Periodic cells of alternating semiconductor and contact, each with two interfaces and its own orientation of the contact, which takes the strain. The learned potential PET-MAD chose each cell's endings and arrangement. The DFT code then relaxed all but the semiconductor's middle in r²SCAN (PAW, 480 eV). A barrier joins r²SCAN's Fermi level to the bulk's HSE06 band edges through the electrostatic potential in that middle. It and the interface energy are means of the cell's two interfaces. The interface energy is against the bulk semiconductor and the strained contact, whose strain energy is the learned potential's, at the chemical potentials given, which are in the middle of any range that is left free, and against the pure element for any added atoms. That with no reservoir has each cell at the potentials that favour it least, of those that the two crystals allow. A relaxation has settled once its forces are under 0.12 eV/Å and the next step promises under 0.03 eV, or once they are under 0.35 eV/Å and two steps have gained under 0.03 eV.", "check_against_measurements": {"summary": "This method failed its comparison with measurements on such contacts. Against published electron barriers of 28 contacts on ZnO and β-Ga₂O₃, it was 0.57 eV off (root mean square), and 0.28 eV too low on average. The difference between two contacts was 0.75 eV off, which is worse than the 0.25 eV of predicting none, as it makes barriers vary with the metal far more than measured ones do. Compounds and interface energies are unchecked. That comparison came before the search was made to favour stoichiometric faces, and a rerun of most of its cases was still worse than predicting none. The calculated gaps of ZnO and β-Ga₂O₃ are only 2.50 and 4.19 eV, against a measured 3.35 (as quoted in Allen's thesis, University of Canterbury, 2008) and 4.88 (as quoted by Mock et al., Physical Review B 96, 245205, 2017), so hole barriers are probably too low. So these values are this method's, and aren't known to be a real contact's.", "properties": {}}, "notes": ["every interface is clean and at 0 K; the search lets the outer 3 to 4 Å of each crystal mix, which for a reactive metal can take up most or all of the contact, as that may be only 11 Å thick", "the search is short and can miss the lowest arrangement, and the barriers have no image lowering or band bending", "the k-mesh is shifted to leave out the zone's centre, so states at a band's very edge aren't sampled; a negative barrier means that the Fermi level lies in the band, and its size is rough", "in choosing the cells, any more or less O than a stoichiometric face has was priced at whichever end of the semiconductor's range of chemical potentials favours it least"], "caution": "Some of these results are doubtful; see the notes after them.", "electron_barrier_eV": 0.86, "hole_barrier_eV": 3.32, "hse06_band_gap_eV": 4.19, "interface_energy_J_per_m2": 1.29, "interface_energy_with_no_reservoir_J_per_m2": 1.32, "values_are": "means over the cells", "cells_without_a_result": 0, "barrier_standard_error_eV": 0.14, "barrier_standard_error_is": "from the 0.27 eV by which such a contact's cells usually scatter", "chemical_potentials_against_the_elements_eV": {"Ga": -2.61, "O": -1.74, "Co": -0.35, "Zn": -0.03}, "cells": [{"contact_face": "(100)", "contact_strains_percent": [3.3, -3.0], "area_angstrom2": 74.5, "formula": "Co4Ga64O96Zn62", "electron_barrier_eV": 0.76, "hole_barrier_eV": 3.42, "interface_energy_J_per_m2": 1.26, "k_mesh": [4, 4, 1], "largest_force_eV_per_angstrom": 0.079, "relaxation_settled": true, "thickest_mixed_layer_angstrom": 0.0, "contact_atoms": 66, "contact_atoms_over_3.6_angstrom_from_the_semiconductors": 44, "structure_from_the_learned_potential": {"lattice_angstrom": [[4.557, 6.128, 0.0], [-7.596, 6.128, 0.0], [-1.502, 4.021, 35.663]], "species": ["Zn", "Zn", "Zn", "Zn", "Zn", "Zn", "Zn", "Zn", "Zn", "Zn", "Zn", "Zn", "Zn", "Zn", "Zn", "Zn", "Zn", "Zn", "Zn", "Zn", "O", "O", "O", "O", "Ga", "Ga", "Ga", "Ga", "O", "O", "O", "O", "Ga", "Ga", "Ga", "Ga", "O", "O", "O", "O", "O", "O", "O", "O", "Ga", "Ga", "Ga", "Ga", "O", "O", "O", "O", "Ga", "Ga", "Ga", "Ga", "O", "O", "O", "O", "O", "O", "O", "O", "Ga", "Ga", "Ga", "Ga", "O", "O", "O", "O", "Ga", "Ga", "Ga", "Ga", "O", "O", "O", "O", "O", "O", "O", "O", "Ga", "Ga", "Ga", "Ga", "O", "O", "O", "O", "Ga", "Ga", "Ga", "Ga", "O", "O", "O", "O", "O", "O", "O", "O", "Ga", "Ga", "Ga", "Ga", "O", "O", "O", "O", "Ga", "Ga", "Ga", "Ga", "O", "O", "O", "O", "O", "O", "O", "O", "Ga", "Ga", "Ga", "Ga", "O", "O", "O", "O", "Ga", "Ga", "Ga", "Ga", "O", "O", "O", "O", "O", "O", "O", "O", "Ga", "Ga", "Ga", "Ga", "O", "O", "O", "O", "Ga", "Ga", "Ga", "Ga", "O", "O", "O", "O", "O", "O", "O", "O", "Ga", "Ga", "Ga", "Ga", "O", "O", "O", "O", "Ga", "Ga", "Ga", "Ga", "O", "O", "O", "O", "Zn", "Zn", "Zn", "Zn", "Zn", "Zn", "Zn", "Zn", "Zn", "Zn", "Zn", "Co", "Zn", "Co", "Zn", "Zn", "Zn", "Zn", "Zn", "Zn", "Zn", "Zn", "Zn", "Zn", "Zn", "Zn", "Zn", "Zn", "Zn", "Zn", "Zn", "Zn", "Zn", "Zn", "Zn", "Zn", "Zn", "Zn", "Co", "Co", "Zn", "Zn", "Zn", "Zn", "Zn", "Zn"], "cartesian_positions_angstrom": [[2.567, 4.276, -14.674], [0.79, 2.04, -14.713], [-2.863, 5.039, -14.692], [-1.241, 7.311, -14.683], [-0.523, 9.812, -15.149], [3.216, 6.811, -15.015], [-0.181, 4.847, -14.459], [-4.315, 7.686, -14.308], [-2.53, 11.495, -14.138], [1.204, 8.174, -14.146], [-2.847, 9.129, -12.984], [1.074, 3.718, -12.655], [-1.49, 4.046, -12.565], [-3.043, 6.536, -12.522], [-4.034, 3.996, -12.698], [-0.138, 6.568, -12.504], [-6.087, 7.354, -12.434], [3.192, 4.957, -12.165], [2.28, 7.787, -11.987], [-1.592, 10.884, -11.849], [3.021, 6.386, -10.823], [-6.086, 6.374, -10.744], [-3.022, 6.249, -10.663], [0.006, 6.242, -10.665], [1.538, 3.39, -10.223], [-0.012, 9.539, -10.214], [-3.016, 9.456, -10.186], [-1.463, 3.457, -10.159], [1.534, 8.48, -9.983], [-4.547, 8.478, -9.886], [-1.488, 8.469, -9.832], [0.013, 2.387, -9.795], [-1.514, 6.584, -9.499], [-4.522, 6.597, -9.481], [-0.015, 0.503, -9.482], [1.481, 6.564, -9.448], [-3.051, 10.845, -8.89], [1.547, 4.688, -8.85], [-4.566, 4.699, -8.843], [-1.513, 4.706, -8.797], [-6.076, 6.748, -8.124], [3.026, 6.757, -8.141], [-3.036, 6.745, -8.094], [0.014, 6.741, -8.088], [-1.519, 10.981, -7.422], [3.039, 4.834, -7.427], [-3.04, 4.856, -7.401], [-0.001, 4.845, -7.388], [-3.04, 2.936, -7.159], [-4.554, 9.061, -7.124], [-1.525, 9.078, -7.108], [0.0, 2.94, -7.089], [-6.074, 8.078, -6.796], [-3.036, 8.081, -6.786], [-1.523, 1.956, -6.797], [-0.004, 8.093, -6.793], [-3.044, 11.339, -6.282], [-4.561, 5.208, -6.269], [1.529, 5.21, -6.272], [-1.522, 5.218, -6.258], [0.001, 7.613, -5.034], [-1.523, 1.477, -5.037], [-3.038, 7.605, -5.028], [-6.075, 7.603, -5.033], [-3.038, 10.878, -4.484], [-4.557, 4.751, -4.484], [1.519, 4.751, -4.484], [-1.519, 4.751, -4.484], [0.0, 3.757, -4.196], [-4.557, 9.885, -4.196], [-3.038, 3.757, -4.196], [-1.519, 9.885, -4.196], [0.0, 1.848, -3.866], [-4.557, 7.976, -3.866], [1.519, 7.976, -3.866], [-1.519, 7.976, -3.866], [-3.038, 12.213, -3.178], [-4.557, 6.085, -3.178], [1.519, 6.085, -3.178], [-1.519, 6.085, -3.178], [0.0, 8.141, -2.462], [-1.519, 2.013, -2.462], [-3.038, 8.141, -2.462], [-6.076, 8.141, -2.462], [0.0, 6.251, -1.775], [3.038, 6.251, -1.775], [-3.038, 6.251, -1.775], [-6.076, 6.251, -1.775], [0.0, 4.341, -1.445], [3.038, 4.341, -1.445], [-3.038, 4.341, -1.445], [-1.519, 10.469, -1.445], [0.0, 9.476, -1.156], [-1.519, 3.348, -1.156], [-3.038, 9.476, -1.156], [1.519, 3.348, -1.156], [0.0, 0.476, -0.616], [-4.557, 6.604, -0.616], [1.519, 6.604, -0.616], [-1.519, 6.604, -0.616], [0.0, 9.008, 0.616], [-1.519, 2.88, 0.616], [-3.038, 9.008, 0.616], [1.519, 2.88, 0.616], [0.0, 0.008, 1.156], [-4.557, 6.136, 1.156], [1.519, 6.136, 1.156], [-1.519, 6.136, 1.156], [0.0, 5.143, 1.445], [3.038, 5.143, 1.445], [-3.038, 5.143, 1.445], [-6.076, 5.143, 1.445], [0.0, 3.233, 1.775], [-4.557, 9.361, 1.775], [-3.038, 3.233, 1.775], [-1.519, 9.361, 1.775], [0.0, 1.343, 2.462], [-4.557, 7.471, 2.462], [1.519, 7.471, 2.462], [-1.519, 7.471, 2.462], [0.0, 9.527, 3.178], [-1.519, 3.399, 3.178], [-3.038, 9.527, 3.178], [1.519, 3.399, 3.178], [0.0, 7.636, 3.866], [-1.519, 1.509, 3.866], [-3.038, 7.636, 3.866], [-6.076, 7.636, 3.866], [0.0, 5.727, 4.196], [3.038, 5.727, 4.196], [-3.038, 5.727, 4.196], [-6.076, 5.727, 4.196], [-4.557, 4.734, 4.484], [-1.519, 4.734, 4.484], [-3.038, 10.861, 4.484], [1.519, 4.734, 4.484], [0.006, 1.875, 5.03], [-4.561, 8.005, 5.039], [1.522, 8.009, 5.03], [-1.523, 8.012, 5.033], [-4.558, 4.264, 6.26], [-1.516, 4.269, 6.269], [-3.039, 10.418, 6.28], [1.518, 4.286, 6.278], [0.009, 1.388, 6.783], [1.52, 7.531, 6.79], [-1.527, 7.532, 6.794], [-4.554, 7.528, 6.798], [-0.004, 6.554, 7.099], [3.044, 6.551, 7.107], [-3.041, 6.535, 7.109], [-6.07, 6.548, 7.176], [-1.512, 10.75, 7.408], [-0.01, 4.662, 7.413], [-3.032, 4.618, 7.407], [3.038, 4.66, 7.421], [0.01, 2.733, 8.088], [-3.026, 2.724, 8.112], [-1.53, 8.866, 8.114], [-4.567, 8.874, 8.117], [-4.551, 4.75, 8.792], [1.519, 4.82, 8.849], [-1.515, 4.776, 8.86], [-3.049, 10.908, 8.885], [1.501, 2.941, 9.395], [-1.49, 2.856, 9.466], [-0.015, 8.992, 9.495], [-3.034, 9.023, 9.505], [-3.032, 7.152, 9.83], [-0.011, 7.12, 9.839], [3.048, 7.095, 9.86], [-6.042, 7.148, 10.0], [-4.492, 6.052, 10.111], [-1.521, 6.125, 10.219], [1.499, 6.113, 10.241], [-3.046, 12.199, 10.256], [0.053, 3.121, 10.694], [-3.023, 3.113, 10.711], [-1.516, 9.364, 10.743], [-4.617, 9.254, 10.758], [-3.108, 4.75, 11.891], [-5.745, 8.078, 11.964], [-0.33, 4.322, 12.109], [-5.618, 5.275, 12.234], [-4.051, 10.311, 12.255], [-2.63, 2.283, 12.437], [-1.617, 8.72, 12.524], [1.62, 5.91, 12.736], [4.294, 6.353, 12.9], [-1.436, 6.325, 13.08], [-0.107, 2.493, 13.959], [-1.957, 4.048, 14.046], [-3.902, 5.631, 14.095], [-5.861, 7.033, 14.08], [-3.81, 8.341, 14.105], [-1.899, 10.677, 14.559], [0.253, 5.012, 14.707], [2.027, 7.553, 14.734], [2.786, 4.969, 14.788], [-1.254, 8.207, 14.969], [0.064, 0.454, 15.764], [-3.751, 3.499, 15.563], [1.78, 2.748, 15.723], [-1.94, 5.815, 15.761], [-1.244, 3.336, 16.329], [-5.005, 6.499, 16.324], [-3.61, 10.129, 16.739], [0.243, 7.121, 16.727], [1.097, 4.637, 17.218], [-2.713, 7.665, 17.224], [2.734, 6.848, 17.276], [-1.086, 9.913, 17.142], [0.266, 2.115, 17.93], [-3.489, 5.145, 17.78], [-6.837, 5.794, 18.364], [-2.88, 2.779, 18.492], [-4.891, 8.419, 18.376], [-1.122, 5.39, 18.421], [-2.716, 9.458, 19.021], [1.074, 6.384, 19.045], [2.99, 4.843, 19.094], [-0.753, 7.961, 18.996], [-1.341, 1.162, 19.914], [-5.074, 4.348, 19.644], [0.661, 3.972, 19.74], [-3.078, 7.061, 19.828]]}, "structure_relaxed_in_r2scan": {"lattice_angstrom": [[4.557, 6.128, 0.0], [-7.596, 6.128, 0.0], [-1.557, 4.068, 35.62]], "species": ["Zn", "Zn", "Zn", "Zn", "Zn", "Zn", "Zn", "Zn", "Zn", "Zn", "Zn", "Zn", "Zn", "Zn", "Zn", "Zn", "Zn", "Zn", "Zn", "Zn", "O", "O", "O", "O", "Ga", "Ga", "Ga", "Ga", "O", "O", "O", "O", "Ga", "Ga", "Ga", "Ga", "O", "O", "O", "O", "O", "O", "O", "O", "Ga", "Ga", "Ga", "Ga", "O", "O", "O", "O", "Ga", "Ga", "Ga", "Ga", "O", "O", "O", "O", "O", "O", "O", "O", "Ga", "Ga", "Ga", "Ga", "O", "O", "O", "O", "Ga", "Ga", "Ga", "Ga", "O", "O", "O", "O", "O", "O", "O", "O", "Ga", "Ga", "Ga", "Ga", "O", "O", "O", "O", "Ga", "Ga", "Ga", "Ga", "O", "O", "O", "O", "O", "O", "O", "O", "Ga", "Ga", "Ga", "Ga", "O", "O", "O", "O", "Ga", "Ga", "Ga", "Ga", "O", "O", "O", "O", "O", "O", "O", "O", "Ga", "Ga", "Ga", "Ga", "O", "O", "O", "O", "Ga", "Ga", "Ga", "Ga", "O", "O", "O", "O", "O", "O", "O", "O", "Ga", "Ga", "Ga", "Ga", "O", "O", "O", "O", "Ga", "Ga", "Ga", "Ga", "O", "O", "O", "O", "O", "O", "O", "O", "Ga", "Ga", "Ga", "Ga", "O", "O", "O", "O", "Ga", "Ga", "Ga", "Ga", "O", "O", "O", "O", "Zn", "Zn", "Zn", "Zn", "Zn", "Zn", "Zn", "Zn", "Zn", "Zn", "Zn", "Co", "Zn", "Co", "Zn", "Zn", "Zn", "Zn", "Zn", "Zn", "Zn", "Zn", "Zn", "Zn", "Zn", "Zn", "Zn", "Zn", "Zn", "Zn", "Zn", "Zn", "Zn", "Zn", "Zn", "Zn", "Zn", "Zn", "Co", "Co", "Zn", "Zn", "Zn", "Zn", "Zn", "Zn"], "cartesian_positions_angstrom": [[2.595, 4.294, -14.692], [0.759, 2.039, -14.713], [-2.893, 5.013, -14.693], [-1.197, 7.24, -14.692], [-0.511, 9.751, -15.183], [3.266, 6.74, -15.324], [-0.161, 4.779, -14.448], [-4.338, 7.741, -14.265], [-2.6, 11.516, -14.139], [1.253, 8.151, -14.154], [-2.535, 9.037, -13.174], [1.1, 3.672, -12.66], [-1.56, 4.079, -12.555], [-3.012, 6.522, -12.543], [-4.135, 4.038, -12.723], [-0.043, 6.43, -12.519], [-6.108, 7.305, -12.449], [3.224, 4.875, -12.123], [2.223, 7.781, -11.953], [-1.745, 10.907, -11.832], [3.02, 6.375, -10.796], [-6.101, 6.366, -10.709], [-3.024, 6.312, -10.657], [0.008, 6.276, -10.642], [1.531, 3.389, -10.246], [-0.003, 9.547, -10.242], [-3.028, 9.476, -10.181], [-1.464, 3.477, -10.187], [1.534, 8.483, -9.968], [-4.55, 8.494, -9.838], [-1.485, 8.505, -9.806], [0.007, 2.402, -9.763], [-1.516, 6.607, -9.508], [-4.52, 6.609, -9.485], [-0.024, 0.521, -9.466], [1.482, 6.566, -9.441], [-3.054, 10.858, -8.837], [1.541, 4.689, -8.835], [-4.56, 4.71, -8.848], [-1.514, 4.715, -8.791], [-6.074, 6.76, -8.106], [3.021, 6.77, -8.122], [-3.035, 6.759, -8.08], [0.011, 6.755, -8.074], [-1.524, 10.997, -7.43], [3.04, 4.848, -7.427], [-3.037, 4.872, -7.416], [-0.0, 4.857, -7.404], [-3.041, 2.953, -7.138], [-4.554, 9.078, -7.086], [-1.526, 9.094, -7.084], [0.0, 2.956, -7.062], [-6.074, 8.092, -6.796], [-3.036, 8.095, -6.786], [-1.524, 1.974, -6.797], [-0.005, 8.11, -6.794], [-3.043, 11.348, -6.263], [-4.56, 5.206, -6.264], [1.526, 5.211, -6.262], [-1.521, 5.216, -6.251], [0.001, 7.631, -5.027], [-1.524, 1.497, -5.029], [-3.037, 7.62, -5.019], [-6.075, 7.619, -5.024], [-3.038, 10.878, -4.484], [-4.557, 4.751, -4.484], [1.519, 4.751, -4.484], [-1.519, 4.751, -4.484], [0.0, 3.757, -4.196], [-4.557, 9.885, -4.196], [-3.038, 3.757, -4.196], [-1.519, 9.885, -4.196], [0.0, 1.848, -3.866], [-4.557, 7.976, -3.866], [1.519, 7.976, -3.866], [-1.519, 7.976, -3.866], [-3.038, 12.213, -3.178], [-4.557, 6.085, -3.178], [1.519, 6.085, -3.178], [-1.519, 6.085, -3.178], [0.0, 8.141, -2.462], [-1.519, 2.013, -2.462], [-3.038, 8.141, -2.462], [-6.076, 8.141, -2.462], [0.0, 6.251, -1.775], [3.038, 6.251, -1.775], [-3.038, 6.251, -1.775], [-6.076, 6.251, -1.775], [0.0, 4.341, -1.445], [3.038, 4.341, -1.445], [-3.038, 4.341, -1.445], [-1.519, 10.469, -1.445], [0.0, 9.476, -1.156], [-1.519, 3.348, -1.156], [-3.038, 9.476, -1.156], [1.519, 3.348, -1.156], [0.0, 0.476, -0.616], [-4.557, 6.604, -0.616], [1.519, 6.604, -0.616], [-1.519, 6.604, -0.616], [0.0, 9.008, 0.616], [-1.519, 2.88, 0.616], [-3.038, 9.008, 0.616], [1.519, 2.88, 0.616], [0.0, 0.008, 1.156], [-4.557, 6.136, 1.156], [1.519, 6.136, 1.156], [-1.519, 6.136, 1.156], [0.0, 5.143, 1.445], [3.038, 5.143, 1.445], [-3.038, 5.143, 1.445], [-6.076, 5.143, 1.445], [0.0, 3.233, 1.775], [-4.557, 9.361, 1.775], [-3.038, 3.233, 1.775], [-1.519, 9.361, 1.775], [0.0, 1.343, 2.462], [-4.557, 7.471, 2.462], [1.519, 7.471, 2.462], [-1.519, 7.471, 2.462], [0.0, 9.527, 3.178], [-1.519, 3.399, 3.178], [-3.038, 9.527, 3.178], [1.519, 3.399, 3.178], [0.0, 7.636, 3.866], [-1.519, 1.509, 3.866], [-3.038, 7.636, 3.866], [-6.076, 7.636, 3.866], [0.0, 5.727, 4.196], [3.038, 5.727, 4.196], [-3.038, 5.727, 4.196], [-6.076, 5.727, 4.196], [-4.557, 4.734, 4.484], [-1.519, 4.734, 4.484], [-3.038, 10.861, 4.484], [1.519, 4.734, 4.484], [0.007, 1.855, 5.022], [-4.56, 7.986, 5.03], [1.521, 7.988, 5.023], [-1.523, 7.992, 5.024], [-4.555, 4.257, 6.252], [-1.515, 4.26, 6.254], [-3.037, 10.41, 6.268], [1.522, 4.282, 6.266], [0.011, 1.371, 6.783], [1.521, 7.516, 6.794], [-1.525, 7.512, 6.794], [-4.553, 7.509, 6.797], [-0.002, 6.534, 7.072], [3.045, 6.533, 7.08], [-3.04, 6.515, 7.079], [-6.068, 6.525, 7.148], [-1.511, 10.727, 7.419], [-0.006, 4.644, 7.418], [-3.029, 4.602, 7.416], [3.042, 4.642, 7.432], [0.019, 2.72, 8.071], [-3.023, 2.71, 8.107], [-1.524, 8.845, 8.1], [-4.564, 8.855, 8.103], [-4.549, 4.734, 8.796], [1.533, 4.808, 8.834], [-1.511, 4.771, 8.819], [-3.038, 10.891, 8.863], [1.503, 2.924, 9.4], [-1.491, 2.848, 9.462], [-0.007, 8.978, 9.522], [-3.024, 8.993, 9.497], [-3.038, 7.114, 9.797], [0.004, 7.095, 9.817], [3.063, 7.084, 9.827], [-6.04, 7.131, 9.975], [-4.498, 6.022, 10.15], [-1.512, 6.109, 10.224], [1.522, 6.1, 10.258], [-3.036, 12.18, 10.27], [0.039, 3.152, 10.652], [-3.006, 3.127, 10.716], [-1.524, 9.294, 10.719], [-4.605, 9.238, 10.728], [-3.006, 4.781, 11.931], [-5.668, 8.052, 11.995], [-0.358, 4.313, 12.107], [-5.451, 5.394, 12.366], [-4.124, 10.394, 12.178], [-2.571, 2.297, 12.466], [-1.664, 8.792, 12.551], [1.569, 5.959, 12.734], [4.358, 6.358, 12.866], [-1.284, 6.386, 13.149], [-0.118, 2.494, 13.934], [-1.95, 4.08, 14.072], [-3.792, 5.752, 14.224], [-5.849, 7.063, 14.117], [-3.861, 8.466, 14.153], [-1.898, 10.705, 14.584], [0.321, 4.958, 14.707], [2.034, 7.534, 14.762], [2.84, 4.918, 14.669], [-1.32, 8.25, 15.011], [-0.013, 0.48, 15.694], [-3.768, 3.489, 15.53], [1.71, 2.792, 15.737], [-1.795, 5.819, 15.802], [-1.264, 3.273, 16.319], [-5.136, 6.532, 16.414], [-3.629, 10.188, 16.724], [0.24, 7.153, 16.73], [1.016, 4.655, 17.231], [-2.782, 7.675, 17.173], [2.714, 6.803, 17.26], [-1.1, 9.919, 17.129], [0.239, 2.121, 17.938], [-3.506, 5.155, 17.68], [-6.932, 5.799, 18.342], [-2.997, 2.759, 18.384], [-4.93, 8.453, 18.342], [-1.171, 5.46, 18.4], [-2.773, 9.46, 19.001], [1.033, 6.385, 19.038], [2.931, 4.856, 19.097], [-0.803, 7.985, 18.965], [-1.408, 1.216, 19.84], [-5.15, 4.374, 19.601], [0.605, 3.997, 19.738], [-3.128, 7.09, 19.793]]}}, {"contact_face": "(100)", "contact_strains_percent": [3.3, -3.0], "area_angstrom2": 74.5, "formula": "Co4Ga64O96Zn74", "electron_barrier_eV": 1.02, "hole_barrier_eV": 3.16, "interface_energy_J_per_m2": 1.35, "rough_electron_barriers_at_the_semiconductors_upper_and_lower_faces_from_the_field_in_its_middle_eV": [1.08, 0.97], "k_mesh": [4, 4, 1], "largest_force_eV_per_angstrom": 0.118, "relaxation_settled": true, "thickest_mixed_layer_angstrom": 0.0, "contact_atoms": 78, "contact_atoms_over_3.6_angstrom_from_the_semiconductors": 60, "structure_from_the_learned_potential": {"lattice_angstrom": [[4.557, 6.128, 0.0], [-7.596, 6.128, 0.0], [3.939, -0.981, 38.216]], "species": ["Zn", "Zn", "Zn", "Zn", "Zn", "Zn", "Zn", "Zn", "Zn", "Zn", "Zn", "Zn", "Zn", "Zn", "Zn", "Zn", "Zn", "Zn", "Zn", "O", "O", "O", "O", "Ga", "Ga", "Ga", "Ga", "O", "O", "O", "O", "Ga", "Ga", "Ga", "Ga", "O", "O", "O", "O", "O", "O", "O", "O", "Ga", "Ga", "Ga", "Ga", "O", "O", "O", "O", "Ga", "Ga", "Ga", "Ga", "O", "O", "O", "O", "O", "O", "O", "O", "Ga", "Ga", "Ga", "Ga", "O", "O", "O", "O", "Ga", "Ga", "Ga", "Ga", "O", "O", "O", "O", "O", "O", "O", "O", "Ga", "Ga", "Ga", "Ga", "O", "O", "O", "O", "Ga", "Ga", "Ga", "Ga", "O", "O", "O", "O", "O", "O", "O", "O", "Ga", "Ga", "Ga", "Ga", "O", "O", "O", "O", "Ga", "Ga", "Ga", "Ga", "O", "O", "O", "O", "O", "O", "O", "O", "Ga", "Ga", "Ga", "Ga", "O", "O", "O", "O", "Ga", "Ga", "Ga", "Ga", "O", "O", "O", "O", "O", "O", "O", "O", "Ga", "Ga", "Ga", "Ga", "O", "O", "O", "O", "Ga", "Ga", "Ga", "Ga", "O", "O", "O", "O", "O", "O", "O", "O", "Ga", "Ga", "Ga", "Ga", "O", "O", "O", "O", "Ga", "Ga", "Ga", "Ga", "O", "O", "O", "O", "Zn", "Zn", "Zn", "Zn", "Zn", "Zn", "Zn", "Zn", "Zn", "Zn", "Zn", "Zn", "Zn", "Zn", "Zn", "Zn", "Zn", "Zn", "Zn", "Zn", "Zn", "Zn", "Zn", "Co", "Co", "Zn", "Zn", "Zn", "Zn", "Zn", "Zn", "Zn", "Zn", "Zn", "Zn", "Zn", "Zn", "Zn", "Zn", "Zn", "Zn", "Zn", "Zn", "Zn", "Zn", "Zn", "Zn", "Zn", "Zn", "Zn", "Zn", "Co", "Co", "Zn", "Zn", "Zn", "Zn", "Zn", "Zn"], "cartesian_positions_angstrom": [[-3.269, 8.299, -14.679], [-1.578, 10.65, -14.737], [0.482, 5.389, -14.538], [2.107, 7.612, -14.452], [-0.158, 2.656, -14.916], [3.454, 4.893, -14.392], [-0.614, 7.849, -14.27], [-3.816, 5.722, -14.294], [-5.709, 7.399, -14.165], [-1.825, 4.164, -13.993], [1.784, 3.58, -12.938], [-0.146, 9.791, -12.805], [-2.904, 9.827, -12.628], [3.01, 6.275, -12.483], [-6.189, 5.8, -12.381], [0.661, 7.518, -12.141], [-4.006, 7.677, -12.075], [-0.212, 4.746, -12.012], [-2.8, 4.897, -11.862], [-3.086, 6.457, -10.767], [0.008, 6.308, -10.758], [3.038, 6.165, -10.638], [-6.06, 6.247, -10.585], [1.445, 3.397, -10.312], [0.027, 9.588, -10.224], [-1.517, 3.384, -10.194], [-2.999, 9.577, -10.206], [1.513, 8.413, -10.063], [-4.581, 8.502, -10.042], [-0.03, 2.328, -9.883], [-1.468, 8.553, -9.847], [-0.01, 0.45, -9.492], [-1.512, 6.668, -9.502], [1.54, 6.53, -9.46], [-4.586, 6.616, -9.404], [1.48, 4.648, -8.868], [-1.541, 4.731, -8.853], [-4.51, 4.702, -8.831], [-3.034, 10.807, -8.8], [0.006, 6.75, -8.132], [-3.034, 6.786, -8.133], [3.025, 6.727, -8.1], [-6.076, 6.748, -8.07], [-0.009, 4.832, -7.432], [-3.027, 4.843, -7.422], [3.037, 4.826, -7.419], [-1.523, 10.972, -7.393], [-3.031, 2.918, -7.18], [-4.56, 9.05, -7.157], [-0.018, 2.931, -7.118], [-1.511, 9.069, -7.099], [0.007, 8.079, -6.8], [-1.524, 1.936, -6.79], [-3.034, 8.095, -6.786], [-6.087, 8.097, -6.781], [-3.046, 11.334, -6.261], [-4.544, 5.206, -6.271], [1.514, 5.185, -6.282], [-1.52, 5.212, -6.274], [0.005, 7.607, -5.037], [-1.523, 1.474, -5.029], [-3.04, 7.608, -5.032], [-6.076, 7.61, -5.027], [-3.038, 10.878, -4.484], [-4.557, 4.751, -4.484], [1.519, 4.751, -4.484], [-1.519, 4.751, -4.484], [0.0, 3.757, -4.196], [-4.557, 9.885, -4.196], [-3.038, 3.757, -4.196], [-1.519, 9.885, -4.196], [0.0, 1.848, -3.866], [-4.557, 7.976, -3.866], [1.519, 7.976, -3.866], [-1.519, 7.976, -3.866], [-3.038, 12.213, -3.178], [-4.557, 6.085, -3.178], [1.519, 6.085, -3.178], [-1.519, 6.085, -3.178], [0.0, 8.141, -2.462], [-1.519, 2.013, -2.462], [-3.038, 8.141, -2.462], [-6.076, 8.141, -2.462], [0.0, 6.251, -1.775], [3.038, 6.251, -1.775], [-3.038, 6.251, -1.775], [-6.076, 6.251, -1.775], [0.0, 4.341, -1.445], [3.038, 4.341, -1.445], [-3.038, 4.341, -1.445], [-1.519, 10.469, -1.445], [0.0, 9.476, -1.156], [-1.519, 3.348, -1.156], [-3.038, 9.476, -1.156], [1.519, 3.348, -1.156], [0.0, 0.476, -0.616], [-4.557, 6.604, -0.616], [1.519, 6.604, -0.616], [-1.519, 6.604, -0.616], [0.0, 9.008, 0.616], [-1.519, 2.88, 0.616], [-3.038, 9.008, 0.616], [1.519, 2.88, 0.616], [0.0, 0.008, 1.156], [-4.557, 6.136, 1.156], [1.519, 6.136, 1.156], [-1.519, 6.136, 1.156], [0.0, 5.143, 1.445], [3.038, 5.143, 1.445], [-3.038, 5.143, 1.445], [-6.076, 5.143, 1.445], [0.0, 3.233, 1.775], [-4.557, 9.361, 1.775], [-3.038, 3.233, 1.775], [-1.519, 9.361, 1.775], [0.0, 1.343, 2.462], [-4.557, 7.471, 2.462], [1.519, 7.471, 2.462], [-1.519, 7.471, 2.462], [0.0, 9.527, 3.178], [-1.519, 3.399, 3.178], [-3.038, 9.527, 3.178], [1.519, 3.399, 3.178], [0.0, 7.636, 3.866], [-1.519, 1.509, 3.866], [-3.038, 7.636, 3.866], [-6.076, 7.636, 3.866], [0.0, 5.727, 4.196], [3.038, 5.727, 4.196], [-3.038, 5.727, 4.196], [-6.076, 5.727, 4.196], [-4.557, 4.734, 4.484], [-1.519, 4.734, 4.484], [-3.038, 10.861, 4.484], [1.519, 4.734, 4.484], [-0.002, 1.875, 5.031], [-4.557, 8.01, 5.023], [1.523, 8.004, 5.037], [-1.52, 8.013, 5.032], [-4.557, 4.276, 6.285], [-1.526, 4.274, 6.267], [-3.032, 10.404, 6.263], [1.519, 4.284, 6.264], [0.004, 1.39, 6.788], [-4.558, 7.532, 6.782], [-1.524, 7.541, 6.795], [1.522, 7.527, 6.798], [-0.006, 6.554, 7.094], [-6.07, 6.539, 7.099], [-3.04, 6.548, 7.11], [3.04, 6.556, 7.173], [-0.002, 4.652, 7.394], [3.044, 4.636, 7.406], [-3.041, 4.645, 7.422], [-1.521, 10.769, 7.43], [-4.562, 8.876, 8.072], [-0.016, 2.738, 8.088], [-3.024, 2.724, 8.135], [-1.514, 8.86, 8.138], [1.494, 4.788, 8.815], [-3.029, 10.922, 8.811], [-1.545, 4.8, 8.824], [-4.558, 4.759, 8.914], [-1.484, 2.915, 9.43], [-3.072, 9.026, 9.458], [1.512, 2.9, 9.48], [0.01, 8.98, 9.509], [-6.078, 7.158, 9.824], [0.024, 7.091, 9.829], [-3.058, 7.151, 9.845], [3.031, 7.108, 10.077], [-1.543, 6.124, 10.162], [-4.571, 6.144, 10.216], [1.465, 5.969, 10.247], [-2.986, 12.191, 10.237], [-4.57, 9.436, 10.606], [-0.016, 3.233, 10.663], [-3.007, 3.118, 10.766], [-1.53, 9.212, 10.803], [-1.833, 10.855, 11.889], [2.334, 7.855, 11.937], [-3.198, 4.532, 12.104], [-4.553, 9.176, 12.434], [-1.678, 8.151, 12.432], [-1.035, 5.715, 12.537], [0.142, 3.064, 12.524], [1.668, 5.528, 12.749], [-4.735, 6.365, 12.864], [-2.417, 11.681, 14.2], [-1.108, 1.115, 14.118], [1.412, 8.593, 14.259], [-0.474, 10.115, 14.216], [-3.519, 7.992, 14.289], [0.022, 4.662, 14.442], [1.33, 2.014, 14.55], [-2.589, 5.057, 14.668], [2.938, 4.367, 14.677], [-0.81, 7.31, 14.632], [-1.283, 2.997, 15.946], [-4.908, 6.155, 15.718], [1.466, 6.446, 15.74], [-2.401, 9.636, 15.84], [-0.823, 5.5, 16.609], [-4.614, 8.584, 16.551], [1.109, 3.94, 16.573], [-2.636, 7.079, 16.515], [0.814, 1.348, 17.132], [-3.022, 4.514, 17.242], [3.48, 4.913, 17.264], [-0.231, 8.018, 17.157], [2.996, 7.318, 17.77], [-0.888, 10.463, 17.694], [0.884, 5.96, 18.325], [-2.951, 9.009, 18.349], [-0.793, 3.718, 18.394], [-4.586, 6.778, 18.295], [2.137, 3.053, 18.89], [-1.635, 6.212, 18.888], [1.424, 8.586, 19.294], [-2.324, 11.698, 19.392], [2.761, 5.711, 19.915], [-1.069, 8.851, 19.893], [-0.111, 1.878, 19.96], [-3.966, 4.93, 19.834], [0.706, 4.308, 20.562], [-3.167, 7.441, 20.504], [0.038, 6.759, 20.999], [-3.725, 9.844, 21.111], [-1.728, 4.132, 20.933], [-5.562, 7.258, 21.151], [0.636, 9.279, 21.611], [4.402, 6.203, 21.733], [2.45, 7.698, 21.626], [-1.327, 10.833, 21.71], [2.141, 5.22, 22.47], [-1.542, 8.348, 22.435], [0.184, 2.52, 22.536], [-3.468, 5.54, 22.31]]}, "structure_relaxed_in_r2scan": {"lattice_angstrom": [[4.557, 6.128, 0.0], [-7.596, 6.128, 0.0], [3.963, -1.057, 38.188]], "species": ["Zn", "Zn", "Zn", "Zn", "Zn", "Zn", "Zn", "Zn", "Zn", "Zn", "Zn", "Zn", "Zn", "Zn", "Zn", "Zn", "Zn", "Zn", "Zn", "O", "O", "O", "O", "Ga", "Ga", "Ga", "Ga", "O", "O", "O", "O", "Ga", "Ga", "Ga", "Ga", "O", "O", "O", "O", "O", "O", "O", "O", "Ga", "Ga", "Ga", "Ga", "O", "O", "O", "O", "Ga", "Ga", "Ga", "Ga", "O", "O", "O", "O", "O", "O", "O", "O", "Ga", "Ga", "Ga", "Ga", "O", "O", "O", "O", "Ga", "Ga", "Ga", "Ga", "O", "O", "O", "O", "O", "O", "O", "O", "Ga", "Ga", "Ga", "Ga", "O", "O", "O", "O", "Ga", "Ga", "Ga", "Ga", "O", "O", "O", "O", "O", "O", "O", "O", "Ga", "Ga", "Ga", "Ga", "O", "O", "O", "O", "Ga", "Ga", "Ga", "Ga", "O", "O", "O", "O", "O", "O", "O", "O", "Ga", "Ga", "Ga", "Ga", "O", "O", "O", "O", "Ga", "Ga", "Ga", "Ga", "O", "O", "O", "O", "O", "O", "O", "O", "Ga", "Ga", "Ga", "Ga", "O", "O", "O", "O", "Ga", "Ga", "Ga", "Ga", "O", "O", "O", "O", "O", "O", "O", "O", "Ga", "Ga", "Ga", "Ga", "O", "O", "O", "O", "Ga", "Ga", "Ga", "Ga", "O", "O", "O", "O", "Zn", "Zn", "Zn", "Zn", "Zn", "Zn", "Zn", "Zn", "Zn", "Zn", "Zn", "Zn", "Zn", "Zn", "Zn", "Zn", "Zn", "Zn", "Zn", "Zn", "Zn", "Zn", "Zn", "Co", "Co", "Zn", "Zn", "Zn", "Zn", "Zn", "Zn", "Zn", "Zn", "Zn", "Zn", "Zn", "Zn", "Zn", "Zn", "Zn", "Zn", "Zn", "Zn", "Zn", "Zn", "Zn", "Zn", "Zn", "Zn", "Zn", "Zn", "Co", "Co", "Zn", "Zn", "Zn", "Zn", "Zn", "Zn"], "cartesian_positions_angstrom": [[-3.268, 8.365, -14.748], [-1.573, 10.749, -14.748], [0.512, 5.412, -14.541], [2.136, 7.665, -14.421], [-0.138, 2.713, -15.011], [3.439, 4.863, -14.404], [-0.614, 7.91, -14.268], [-3.795, 5.771, -14.242], [-5.681, 7.441, -14.246], [-1.792, 4.238, -14.046], [1.786, 3.536, -12.944], [-0.22, 9.851, -12.761], [-2.902, 9.905, -12.606], [2.984, 6.224, -12.48], [-6.195, 5.942, -12.421], [0.695, 7.55, -12.158], [-3.975, 7.684, -12.169], [-0.208, 4.757, -12.003], [-2.798, 4.912, -11.884], [-3.074, 6.459, -10.749], [0.016, 6.328, -10.747], [3.031, 6.164, -10.618], [-6.07, 6.227, -10.57], [1.447, 3.381, -10.309], [0.018, 9.572, -10.223], [-1.504, 3.391, -10.217], [-3.002, 9.556, -10.221], [1.53, 8.427, -10.024], [-4.592, 8.506, -9.976], [-0.035, 2.325, -9.852], [-1.469, 8.545, -9.784], [-0.011, 0.435, -9.498], [-1.511, 6.662, -9.508], [1.541, 6.538, -9.461], [-4.589, 6.618, -9.43], [1.481, 4.649, -8.849], [-1.536, 4.734, -8.833], [-4.514, 4.702, -8.817], [-3.038, 10.793, -8.78], [0.012, 6.753, -8.117], [-3.041, 6.783, -8.116], [3.023, 6.726, -8.081], [-6.074, 6.745, -8.057], [-0.007, 4.841, -7.442], [-3.028, 4.859, -7.432], [3.037, 4.83, -7.427], [-1.524, 10.978, -7.409], [-3.03, 2.934, -7.143], [-4.562, 9.06, -7.11], [-0.016, 2.941, -7.086], [-1.511, 9.079, -7.055], [0.008, 8.086, -6.805], [-1.524, 1.943, -6.796], [-3.035, 8.097, -6.792], [-6.088, 8.095, -6.787], [-3.046, 11.336, -6.249], [-4.545, 5.203, -6.259], [1.513, 5.188, -6.268], [-1.519, 5.214, -6.261], [0.006, 7.622, -5.027], [-1.523, 1.492, -5.019], [-3.04, 7.62, -5.021], [-6.078, 7.624, -5.016], [-3.038, 10.878, -4.484], [-4.557, 4.751, -4.484], [1.519, 4.751, -4.484], [-1.519, 4.751, -4.484], [0.0, 3.757, -4.196], [-4.557, 9.885, -4.196], [-3.038, 3.757, -4.196], [-1.519, 9.885, -4.196], [0.0, 1.848, -3.866], [-4.557, 7.976, -3.866], [1.519, 7.976, -3.866], [-1.519, 7.976, -3.866], [-3.038, 12.213, -3.178], [-4.557, 6.085, -3.178], [1.519, 6.085, -3.178], [-1.519, 6.085, -3.178], [0.0, 8.141, -2.462], [-1.519, 2.013, -2.462], [-3.038, 8.141, -2.462], [-6.076, 8.141, -2.462], [0.0, 6.251, -1.775], [3.038, 6.251, -1.775], [-3.038, 6.251, -1.775], [-6.076, 6.251, -1.775], [0.0, 4.341, -1.445], [3.038, 4.341, -1.445], [-3.038, 4.341, -1.445], [-1.519, 10.469, -1.445], [0.0, 9.476, -1.156], [-1.519, 3.348, -1.156], [-3.038, 9.476, -1.156], [1.519, 3.348, -1.156], [0.0, 0.476, -0.616], [-4.557, 6.604, -0.616], [1.519, 6.604, -0.616], [-1.519, 6.604, -0.616], [0.0, 9.008, 0.616], [-1.519, 2.88, 0.616], [-3.038, 9.008, 0.616], [1.519, 2.88, 0.616], [0.0, 0.008, 1.156], [-4.557, 6.136, 1.156], [1.519, 6.136, 1.156], [-1.519, 6.136, 1.156], [0.0, 5.143, 1.445], [3.038, 5.143, 1.445], [-3.038, 5.143, 1.445], [-6.076, 5.143, 1.445], [0.0, 3.233, 1.775], [-4.557, 9.361, 1.775], [-3.038, 3.233, 1.775], [-1.519, 9.361, 1.775], [0.0, 1.343, 2.462], [-4.557, 7.471, 2.462], [1.519, 7.471, 2.462], [-1.519, 7.471, 2.462], [0.0, 9.527, 3.178], [-1.519, 3.399, 3.178], [-3.038, 9.527, 3.178], [1.519, 3.399, 3.178], [0.0, 7.636, 3.866], [-1.519, 1.509, 3.866], [-3.038, 7.636, 3.866], [-6.076, 7.636, 3.866], [0.0, 5.727, 4.196], [3.038, 5.727, 4.196], [-3.038, 5.727, 4.196], [-6.076, 5.727, 4.196], [-4.557, 4.734, 4.484], [-1.519, 4.734, 4.484], [-3.038, 10.861, 4.484], [1.519, 4.734, 4.484], [-0.002, 1.858, 5.021], [-4.559, 7.993, 5.013], [1.522, 7.99, 5.026], [-1.52, 7.996, 5.022], [-4.559, 4.279, 6.275], [-1.529, 4.277, 6.258], [-3.034, 10.4, 6.25], [1.518, 4.285, 6.254], [0.002, 1.384, 6.793], [-4.562, 7.525, 6.787], [-1.527, 7.534, 6.8], [1.517, 7.526, 6.803], [-0.007, 6.544, 7.061], [-6.074, 6.528, 7.066], [-3.044, 6.539, 7.078], [3.035, 6.548, 7.137], [-0.004, 4.646, 7.405], [3.044, 4.628, 7.416], [-3.046, 4.643, 7.438], [-1.527, 10.762, 7.444], [-4.566, 8.871, 8.06], [-0.019, 2.738, 8.072], [-3.027, 2.728, 8.122], [-1.517, 8.858, 8.12], [1.5, 4.79, 8.801], [-3.041, 10.92, 8.792], [-1.543, 4.804, 8.813], [-4.56, 4.764, 8.896], [-1.485, 2.916, 9.432], [-3.077, 9.022, 9.468], [1.509, 2.892, 9.486], [-0.001, 8.982, 9.505], [-6.084, 7.143, 9.785], [0.015, 7.092, 9.791], [-3.062, 7.132, 9.813], [3.038, 7.126, 10.038], [-1.542, 6.118, 10.198], [-4.58, 6.148, 10.248], [1.472, 5.986, 10.243], [-2.995, 12.187, 10.263], [-4.576, 9.382, 10.613], [-0.016, 3.227, 10.643], [-3.023, 3.12, 10.752], [-1.543, 9.234, 10.766], [-1.909, 10.843, 11.934], [2.337, 7.863, 11.943], [-3.21, 4.498, 12.119], [-4.683, 9.105, 12.454], [-1.674, 8.176, 12.417], [-1.1, 5.752, 12.561], [0.076, 3.17, 12.53], [1.706, 5.491, 12.707], [-4.727, 6.302, 12.897], [-2.398, 11.683, 14.313], [-1.097, 1.129, 14.105], [1.415, 8.602, 14.313], [-0.515, 10.062, 14.147], [-3.505, 7.963, 14.275], [0.019, 4.771, 14.441], [1.342, 2.016, 14.517], [-2.626, 5.053, 14.698], [2.961, 4.353, 14.681], [-0.796, 7.38, 14.689], [-1.265, 3.018, 15.92], [-4.883, 6.128, 15.718], [1.481, 6.479, 15.812], [-2.377, 9.591, 15.846], [-0.82, 5.5, 16.596], [-4.623, 8.576, 16.5], [1.112, 3.948, 16.536], [-2.651, 7.076, 16.519], [0.808, 1.346, 17.086], [-3.016, 4.542, 17.262], [3.494, 4.932, 17.229], [-0.322, 7.984, 17.256], [3.012, 7.313, 17.782], [-0.882, 10.459, 17.689], [0.899, 5.944, 18.319], [-2.96, 9.025, 18.324], [-0.785, 3.693, 18.364], [-4.609, 6.796, 18.29], [2.15, 3.087, 18.847], [-1.626, 6.194, 18.901], [1.436, 8.593, 19.236], [-2.303, 11.646, 19.39], [2.79, 5.695, 19.912], [-1.058, 8.84, 19.867], [-0.088, 1.837, 19.942], [-3.958, 4.928, 19.806], [0.725, 4.297, 20.503], [-3.153, 7.437, 20.463], [0.109, 6.754, 20.917], [-3.683, 9.828, 21.068], [-1.698, 4.109, 20.89], [-5.533, 7.206, 21.122], [0.676, 9.271, 21.566], [4.435, 6.184, 21.756], [2.489, 7.69, 21.607], [-1.292, 10.799, 21.695], [2.149, 5.198, 22.42], [-1.494, 8.3, 22.345], [0.224, 2.529, 22.487], [-3.448, 5.497, 22.288]]}}, {"contact_face": "(001)", "contact_strains_percent": [1.0, -6.5], "area_angstrom2": 74.5, "formula": "Co6Ga64O96Zn74", "electron_barrier_eV": 0.82, "hole_barrier_eV": 3.36, "interface_energy_J_per_m2": 1.27, "rough_electron_barriers_at_the_semiconductors_upper_and_lower_faces_from_the_field_in_its_middle_eV": [1.02, 0.63], "k_mesh": [4, 2, 1], "largest_force_eV_per_angstrom": 0.096, "relaxation_settled": true, "thickest_mixed_layer_angstrom": 0.0, "contact_atoms": 80, "contact_atoms_over_3.6_angstrom_from_the_semiconductors": 57, "structure_from_the_learned_potential": {"lattice_angstrom": [[-1.519, 6.128, 0.0], [-12.153, 0.0, 0.0], [-2.042, 1.554, 37.887]], "species": ["Zn", "Zn", "Zn", "Zn", "Zn", "Zn", "Zn", "Zn", "Zn", "Zn", "Co", "Co", "Zn", "Zn", "Zn", "Zn", "Zn", "Zn", "Zn", "Zn", "Zn", "Zn", "Zn", "O", "O", "O", "O", "Ga", "Ga", "O", "Ga", "Ga", "O", "O", "O", "Ga", "Ga", "Ga", "Ga", "O", "O", "O", "O", "O", "O", "O", "O", "Ga", "Ga", "Ga", "Ga", "O", "O", "O", "O", "Ga", "Ga", "Ga", "Ga", "O", "O", "O", "O", "O", "O", "O", "O", "Ga", "Ga", "Ga", "Ga", "O", "O", "O", "O", "Ga", "Ga", "Ga", "Ga", "O", "O", "O", "O", "O", "O", "O", "O", "Ga", "Ga", "Ga", "Ga", "O", "O", "O", "O", "Ga", "Ga", "Ga", "Ga", "O", "O", "O", "O", "O", "O", "O", "O", "Ga", "Ga", "Ga", "Ga", "O", "O", "O", "O", "Ga", "Ga", "Ga", "Ga", "O", "O", "O", "O", "O", "O", "O", "O", "Ga", "Ga", "Ga", "Ga", "O", "O", "O", "O", "Ga", "Ga", "Ga", "Ga", "O", "O", "O", "O", "O", "O", "O", "O", "Ga", "Ga", "Ga", "Ga", "O", "O", "O", "O", "Ga", "Ga", "Ga", "Ga", "O", "O", "O", "O", "O", "O", "O", "O", "Ga", "Ga", "Ga", "Ga", "O", "O", "O", "O", "Ga", "Ga", "Ga", "Ga", "O", "O", "O", "O", "Zn", "Zn", "Zn", "Zn", "Zn", "Zn", "Zn", "Zn", "Zn", "Zn", "Zn", "Co", "Co", "Zn", "Zn", "Zn", "Zn", "Zn", "Zn", "Zn", "Zn", "Zn", "Zn", "Zn", "Zn", "Zn", "Zn", "Zn", "Zn", "Zn", "Zn", "Zn", "Zn", "Zn", "Zn", "Zn", "Zn", "Zn", "Zn", "Co", "Co", "Zn", "Zn", "Zn", "Zn", "Zn", "Zn", "Zn", "Zn", "Zn", "Zn", "Zn", "Zn", "Zn", "Zn", "Zn", "Zn"], "cartesian_positions_angstrom": [[-1.115, 0.576, -15.353], [-7.725, 3.388, -15.416], [-12.042, 5.535, -15.244], [-5.262, 2.47, -15.036], [-12.451, 3.076, -15.017], [-9.322, 1.598, -14.621], [-9.459, 5.382, -14.562], [-2.813, 2.629, -14.619], [-4.336, 5.012, -14.465], [-6.803, 5.862, -14.39], [-1.85, 4.837, -14.037], [-7.043, 1.356, -13.917], [-11.504, 1.109, -13.532], [-10.578, 3.506, -12.995], [-7.213, 3.452, -12.91], [-1.119, 2.826, -12.634], [-1.469, 0.288, -12.504], [-3.467, 3.753, -12.424], [-5.389, 1.55, -12.189], [-8.679, 5.295, -12.245], [-5.581, 5.135, -12.1], [-12.525, 5.106, -12.099], [-8.661, 1.427, -12.037], [-4.572, 0.341, -10.771], [-10.576, 0.192, -10.723], [-7.628, 0.189, -10.674], [-1.543, 0.133, -10.621], [-10.662, 3.408, -10.342], [-7.549, 3.534, -10.304], [-9.062, 2.369, -10.198], [-4.475, 3.434, -10.159], [-1.482, 3.306, -10.129], [-6.06, 2.398, -10.039], [-12.078, 2.343, -9.783], [-3.025, 2.389, -9.664], [-12.135, 0.452, -9.518], [-3.024, 0.502, -9.457], [-6.096, 0.519, -9.444], [-9.133, 0.408, -9.433], [-7.591, 4.724, -8.878], [-10.604, 4.641, -8.884], [-4.603, 4.731, -8.824], [-1.49, 4.692, -8.838], [-4.59, 0.64, -8.11], [-7.604, 0.632, -8.118], [-10.595, 0.603, -8.113], [-1.509, 0.614, -8.07], [-9.123, 4.816, -7.438], [-6.076, 4.853, -7.413], [-12.157, 4.819, -7.418], [-3.028, 4.871, -7.391], [-9.116, 2.905, -7.213], [-6.08, 2.931, -7.174], [-12.157, 2.931, -7.085], [-3.036, 2.973, -7.042], [-10.638, 1.945, -6.803], [-4.554, 1.976, -6.786], [-1.526, 1.953, -6.774], [-7.596, 1.963, -6.793], [-1.502, 5.226, -6.262], [-10.625, 5.182, -6.285], [-7.61, 5.175, -6.286], [-4.57, 5.22, -6.264], [-10.625, 1.482, -5.038], [-7.596, 1.486, -5.039], [-4.567, 1.474, -5.034], [-1.52, 1.464, -5.018], [-1.519, 4.751, -4.484], [-10.634, 4.751, -4.484], [-7.596, 4.751, -4.484], [-4.557, 4.751, -4.484], [-12.153, 3.757, -4.196], [-9.115, 3.757, -4.196], [-6.076, 3.757, -4.196], [-3.038, 3.757, -4.196], [-12.153, 1.848, -3.866], [-9.115, 1.848, -3.866], [-6.076, 1.848, -3.866], [-3.038, 1.848, -3.866], [-1.519, 6.085, -3.178], [-10.634, 6.085, -3.178], [-7.596, 6.085, -3.178], [-4.557, 6.085, -3.178], [-10.634, 2.013, -2.462], [-7.596, 2.013, -2.462], [-4.557, 2.013, -2.462], [-1.519, 2.013, -2.462], [-10.634, 0.123, -1.775], [-7.596, 0.123, -1.775], [-4.557, 0.123, -1.775], [-1.519, 0.123, -1.775], [-12.153, 4.341, -1.445], [-9.115, 4.341, -1.445], [-6.076, 4.341, -1.445], [-3.038, 4.341, -1.445], [-10.634, 3.348, -1.156], [-7.596, 3.348, -1.156], [-4.557, 3.348, -1.156], [-1.519, 3.348, -1.156], [-12.153, 0.476, -0.616], [-9.115, 0.476, -0.616], [-6.076, 0.476, -0.616], [-3.038, 0.476, -0.616], [-10.634, 2.88, 0.616], [-7.596, 2.88, 0.616], [-4.557, 2.88, 0.616], [-1.519, 2.88, 0.616], [-12.153, 0.008, 1.156], [-9.115, 0.008, 1.156], [-6.076, 0.008, 1.156], [-3.038, 0.008, 1.156], [-12.153, 5.143, 1.445], [-9.115, 5.143, 1.445], [-6.076, 5.143, 1.445], [-3.038, 5.143, 1.445], [-12.153, 3.233, 1.775], [-9.115, 3.233, 1.775], [-6.076, 3.233, 1.775], [-3.038, 3.233, 1.775], [-12.153, 1.343, 2.462], [-9.115, 1.343, 2.462], [-6.076, 1.343, 2.462], [-3.038, 1.343, 2.462], [-10.634, 3.399, 3.178], [-7.596, 3.399, 3.178], [-4.557, 3.399, 3.178], [-1.519, 3.399, 3.178], [-10.634, 1.509, 3.866], [-7.596, 1.509, 3.866], [-4.557, 1.509, 3.866], [-1.519, 1.509, 3.866], [-12.153, 5.727, 4.196], [-9.115, 5.727, 4.196], [-6.076, 5.727, 4.196], [-3.038, 5.727, 4.196], [-10.634, 4.734, 4.484], [-7.596, 4.734, 4.484], [-4.557, 4.734, 4.484], [-1.519, 4.734, 4.484], [-12.149, 1.879, 5.03], [-9.114, 1.871, 5.031], [-6.081, 1.878, 5.025], [-3.038, 1.889, 5.035], [-10.628, 4.29, 6.266], [-7.596, 4.292, 6.272], [-4.559, 4.269, 6.268], [-1.524, 4.279, 6.278], [-9.115, 1.374, 6.78], [-6.068, 1.4, 6.78], [-12.159, 1.389, 6.789], [-3.033, 1.435, 6.808], [-1.528, 0.415, 7.09], [-4.546, 0.432, 7.11], [-10.638, 0.413, 7.144], [-7.587, 0.435, 7.17], [-6.069, 4.658, 7.413], [-9.11, 4.646, 7.413], [-12.156, 4.626, 7.415], [-3.046, 4.644, 7.428], [-6.087, 2.741, 8.077], [-12.14, 2.731, 8.089], [-9.109, 2.704, 8.095], [-3.058, 2.757, 8.144], [-10.614, 4.749, 8.807], [-4.56, 4.815, 8.842], [-7.617, 4.815, 8.841], [-1.519, 4.793, 8.882], [-7.564, 2.877, 9.401], [-10.648, 2.808, 9.412], [-4.553, 2.914, 9.505], [-1.5, 2.947, 9.573], [-1.52, 1.067, 9.788], [-4.598, 1.005, 9.865], [-10.631, 0.92, 9.968], [-7.661, 1.007, 10.1], [-3.033, 0.051, 10.154], [-10.68, 5.928, 10.23], [-7.599, 6.104, 10.243], [-1.588, 6.114, 10.248], [-6.101, 3.183, 10.604], [-9.085, 3.098, 10.645], [-12.073, 3.225, 10.68], [-3.034, 3.254, 10.79], [-9.02, 4.611, 11.779], [-3.076, 4.964, 12.008], [-8.699, 1.825, 12.066], [-5.896, 4.032, 12.213], [-11.509, 2.641, 12.345], [-3.569, 0.178, 12.69], [-3.206, 2.553, 12.644], [-10.865, 5.607, 12.911], [-11.795, 0.085, 12.896], [-7.636, 5.78, 13.271], [-5.439, 1.986, 13.701], [-10.124, 1.529, 13.979], [-4.451, 4.33, 14.098], [-9.193, 3.798, 14.23], [-1.918, 0.426, 14.573], [-2.013, 4.203, 14.502], [-7.759, 1.504, 14.534], [-11.695, 3.295, 14.761], [-4.402, -0.0, 15.153], [-6.525, 3.682, 15.244], [-10.816, 5.738, 15.46], [-11.743, 0.597, 15.477], [-3.715, 2.502, 15.481], [-1.385, 2.233, 16.283], [-8.31, 5.338, 16.082], [-9.776, 2.04, 16.378], [-4.268, 4.772, 16.528], [-12.707, 4.503, 16.747], [-5.869, 1.491, 16.654], [-10.228, 4.287, 17.544], [-3.371, 1.099, 17.492], [-0.825, 0.025, 17.58], [-7.712, 3.145, 17.452], [-11.836, 2.369, 18.11], [-6.523, 5.336, 17.957], [-2.563, 3.601, 18.127], [-7.998, 0.6, 17.845], [-10.47, 0.073, 18.396], [-5.121, 3.115, 18.423], [-9.493, 2.283, 18.972], [-4.226, 5.362, 18.998], [-1.804, 1.483, 19.532], [-8.526, 4.508, 19.579], [-11.011, 3.958, 20.024], [-4.412, 0.968, 19.858], [-1.923, 5.373, 20.003], [-7.127, 2.155, 19.787], [-11.288, 1.442, 20.488], [-6.085, 4.549, 20.484], [-8.777, 0.284, 20.384], [-3.575, 3.49, 20.506], [-1.043, 3.095, 21.238], [-6.369, 0.063, 21.325], [-9.114, 2.58, 21.521], [-4.119, 5.984, 21.44], [-12.26, 5.311, 21.738], [-5.577, 2.349, 21.755]]}, "structure_relaxed_in_r2scan": {"lattice_angstrom": [[-1.519, 6.128, 0.0], [-12.153, 0.0, 0.0], [-2.042, 1.509, 37.987]], "species": ["Zn", "Zn", "Zn", "Zn", "Zn", "Zn", "Zn", "Zn", "Zn", "Zn", "Co", "Co", "Zn", "Zn", "Zn", "Zn", "Zn", "Zn", "Zn", "Zn", "Zn", "Zn", "Zn", "O", "O", "O", "O", "Ga", "Ga", "O", "Ga", "Ga", "O", "O", "O", "Ga", "Ga", "Ga", "Ga", "O", "O", "O", "O", "O", "O", "O", "O", "Ga", "Ga", "Ga", "Ga", "O", "O", "O", "O", "Ga", "Ga", "Ga", "Ga", "O", "O", "O", "O", "O", "O", "O", "O", "Ga", "Ga", "Ga", "Ga", "O", "O", "O", "O", "Ga", "Ga", "Ga", "Ga", "O", "O", "O", "O", "O", "O", "O", "O", "Ga", "Ga", "Ga", "Ga", "O", "O", "O", "O", "Ga", "Ga", "Ga", "Ga", "O", "O", "O", "O", "O", "O", "O", "O", "Ga", "Ga", "Ga", "Ga", "O", "O", "O", "O", "Ga", "Ga", "Ga", "Ga", "O", "O", "O", "O", "O", "O", "O", "O", "Ga", "Ga", "Ga", "Ga", "O", "O", "O", "O", "Ga", "Ga", "Ga", "Ga", "O", "O", "O", "O", "O", "O", "O", "O", "Ga", "Ga", "Ga", "Ga", "O", "O", "O", "O", "Ga", "Ga", "Ga", "Ga", "O", "O", "O", "O", "O", "O", "O", "O", "Ga", "Ga", "Ga", "Ga", "O", "O", "O", "O", "Ga", "Ga", "Ga", "Ga", "O", "O", "O", "O", "Zn", "Zn", "Zn", "Zn", "Zn", "Zn", "Zn", "Zn", "Zn", "Zn", "Zn", "Co", "Co", "Zn", "Zn", "Zn", "Zn", "Zn", "Zn", "Zn", "Zn", "Zn", "Zn", "Zn", "Zn", "Zn", "Zn", "Zn", "Zn", "Zn", "Zn", "Zn", "Zn", "Zn", "Zn", "Zn", "Zn", "Zn", "Zn", "Co", "Co", "Zn", "Zn", "Zn", "Zn", "Zn", "Zn", "Zn", "Zn", "Zn", "Zn", "Zn", "Zn", "Zn", "Zn", "Zn", "Zn"], "cartesian_positions_angstrom": [[-1.19, 0.614, -15.337], [-7.771, 3.422, -15.378], [-12.052, 5.575, -15.251], [-5.298, 2.536, -14.973], [-12.515, 3.121, -15.048], [-9.369, 1.649, -14.587], [-9.473, 5.408, -14.633], [-2.853, 2.692, -14.64], [-4.346, 5.024, -14.486], [-6.87, 5.844, -14.413], [-1.843, 4.889, -14.043], [-7.091, 1.373, -13.902], [-11.567, 1.131, -13.535], [-10.654, 3.525, -12.993], [-7.22, 3.453, -12.869], [-1.192, 2.84, -12.654], [-1.49, 0.267, -12.49], [-3.548, 3.721, -12.466], [-5.271, 1.572, -12.322], [-8.702, 5.4, -12.305], [-5.589, 5.2, -12.131], [-12.595, 5.133, -12.078], [-8.646, 1.464, -12.033], [-4.56, 0.354, -10.754], [-10.582, 0.184, -10.682], [-7.618, 0.18, -10.649], [-1.528, 0.138, -10.59], [-10.661, 3.409, -10.348], [-7.539, 3.528, -10.302], [-9.057, 2.37, -10.174], [-4.473, 3.41, -10.172], [-1.468, 3.307, -10.166], [-6.064, 2.42, -9.944], [-12.07, 2.353, -9.743], [-3.007, 2.397, -9.647], [-12.13, 0.459, -9.497], [-3.014, 0.507, -9.456], [-6.088, 0.532, -9.46], [-9.125, 0.406, -9.431], [-7.585, 4.733, -8.871], [-10.598, 4.642, -8.865], [-4.59, 4.726, -8.822], [-1.487, 4.685, -8.822], [-4.582, 0.646, -8.102], [-7.6, 0.636, -8.103], [-10.585, 0.606, -8.091], [-1.502, 0.616, -8.051], [-9.115, 4.83, -7.444], [-6.07, 4.864, -7.427], [-12.151, 4.822, -7.425], [-3.023, 4.87, -7.405], [-9.109, 2.92, -7.189], [-6.076, 2.949, -7.131], [-12.151, 2.939, -7.054], [-3.034, 2.976, -7.025], [-10.63, 1.955, -6.802], [-4.553, 1.981, -6.789], [-1.522, 1.962, -6.774], [-7.591, 1.971, -6.794], [-1.499, 5.219, -6.255], [-10.62, 5.177, -6.276], [-7.603, 5.177, -6.279], [-4.565, 5.215, -6.259], [-10.623, 1.497, -5.029], [-7.596, 1.498, -5.031], [-4.565, 1.488, -5.027], [-1.52, 1.481, -5.011], [-1.519, 4.751, -4.484], [-10.634, 4.751, -4.484], [-7.596, 4.751, -4.484], [-4.557, 4.751, -4.484], [-12.153, 3.757, -4.196], [-9.115, 3.757, -4.196], [-6.076, 3.757, -4.196], [-3.038, 3.757, -4.196], [-12.153, 1.848, -3.866], [-9.115, 1.848, -3.866], [-6.076, 1.848, -3.866], [-3.038, 1.848, -3.866], [-1.519, 6.085, -3.178], [-10.634, 6.085, -3.178], [-7.596, 6.085, -3.178], [-4.557, 6.085, -3.178], [-10.634, 2.013, -2.462], [-7.596, 2.013, -2.462], [-4.557, 2.013, -2.462], [-1.519, 2.013, -2.462], [-10.634, 0.123, -1.775], [-7.596, 0.123, -1.775], [-4.557, 0.123, -1.775], [-1.519, 0.123, -1.775], [-12.153, 4.341, -1.445], [-9.115, 4.341, -1.445], [-6.076, 4.341, -1.445], [-3.038, 4.341, -1.445], [-10.634, 3.348, -1.156], [-7.596, 3.348, -1.156], [-4.557, 3.348, -1.156], [-1.519, 3.348, -1.156], [-12.153, 0.476, -0.616], [-9.115, 0.476, -0.616], [-6.076, 0.476, -0.616], [-3.038, 0.476, -0.616], [-10.634, 2.88, 0.616], [-7.596, 2.88, 0.616], [-4.557, 2.88, 0.616], [-1.519, 2.88, 0.616], [-12.153, 0.008, 1.156], [-9.115, 0.008, 1.156], [-6.076, 0.008, 1.156], [-3.038, 0.008, 1.156], [-12.153, 5.143, 1.445], [-9.115, 5.143, 1.445], [-6.076, 5.143, 1.445], [-3.038, 5.143, 1.445], [-12.153, 3.233, 1.775], [-9.115, 3.233, 1.775], [-6.076, 3.233, 1.775], [-3.038, 3.233, 1.775], [-12.153, 1.343, 2.462], [-9.115, 1.343, 2.462], [-6.076, 1.343, 2.462], [-3.038, 1.343, 2.462], [-10.634, 3.399, 3.178], [-7.596, 3.399, 3.178], [-4.557, 3.399, 3.178], [-1.519, 3.399, 3.178], [-10.634, 1.509, 3.866], [-7.596, 1.509, 3.866], [-4.557, 1.509, 3.866], [-1.519, 1.509, 3.866], [-12.153, 5.727, 4.196], [-9.115, 5.727, 4.196], [-6.076, 5.727, 4.196], [-3.038, 5.727, 4.196], [-10.634, 4.734, 4.484], [-7.596, 4.734, 4.484], [-4.557, 4.734, 4.484], [-1.519, 4.734, 4.484], [-12.149, 1.862, 5.028], [-9.117, 1.859, 5.019], [-6.074, 1.867, 5.009], [-3.033, 1.871, 5.031], [-10.632, 4.282, 6.257], [-7.586, 4.261, 6.243], [-4.535, 4.276, 6.259], [-1.513, 4.288, 6.278], [-9.106, 1.373, 6.781], [-6.058, 1.387, 6.772], [-12.148, 1.396, 6.801], [-3.024, 1.427, 6.816], [-1.514, 0.417, 7.091], [-4.535, 0.414, 7.076], [-10.63, 0.41, 7.13], [-7.58, 0.404, 7.068], [-6.056, 4.637, 7.398], [-9.1, 4.626, 7.399], [-12.143, 4.628, 7.435], [-3.03, 4.643, 7.443], [-6.043, 2.738, 8.044], [-12.127, 2.734, 8.105], [-9.114, 2.712, 8.078], [-3.027, 2.754, 8.145], [-10.6, 4.762, 8.808], [-4.528, 4.819, 8.832], [-7.579, 4.792, 8.761], [-1.496, 4.8, 8.888], [-7.531, 2.874, 9.38], [-10.63, 2.838, 9.436], [-4.522, 2.915, 9.506], [-1.48, 2.948, 9.596], [-1.491, 1.061, 9.813], [-4.556, 1.003, 9.832], [-10.596, 0.931, 9.965], [-7.59, 1.01, 9.808], [-3.01, 0.04, 10.181], [-10.573, 6.018, 10.206], [-7.584, 6.11, 10.157], [-1.547, 6.115, 10.273], [-6.074, 3.192, 10.574], [-9.041, 3.122, 10.637], [-12.058, 3.216, 10.705], [-3.018, 3.256, 10.806], [-8.918, 4.726, 11.723], [-3.108, 4.936, 12.029], [-8.988, 2.026, 12.193], [-5.944, 3.981, 12.229], [-11.623, 2.661, 12.436], [-3.636, 0.16, 12.698], [-3.181, 2.525, 12.722], [-10.761, 5.72, 12.897], [-11.793, 0.072, 12.931], [-7.61, 5.683, 13.457], [-5.445, 1.948, 13.704], [-10.223, 1.49, 14.068], [-4.529, 4.308, 14.13], [-9.32, 3.82, 14.194], [-1.956, 0.468, 14.5], [-2.098, 4.218, 14.576], [-7.82, 1.465, 14.514], [-11.753, 3.213, 14.878], [-4.385, -0.023, 15.264], [-6.593, 3.638, 15.272], [-10.875, 5.681, 15.462], [-11.811, 0.514, 15.556], [-3.769, 2.516, 15.553], [-1.444, 2.161, 16.341], [-8.366, 5.292, 16.131], [-9.805, 1.994, 16.438], [-4.223, 4.8, 16.572], [-12.756, 4.472, 16.815], [-5.95, 1.483, 16.621], [-10.269, 4.264, 17.614], [-3.447, 1.105, 17.588], [-0.837, 0.004, 17.713], [-7.737, 3.12, 17.525], [-11.892, 2.354, 18.178], [-6.564, 5.321, 17.989], [-2.59, 3.566, 18.199], [-7.998, 0.566, 17.941], [-10.485, 0.038, 18.463], [-5.178, 3.104, 18.429], [-9.526, 2.258, 19.035], [-4.276, 5.342, 19.074], [-1.848, 1.47, 19.626], [-8.559, 4.486, 19.64], [-11.037, 3.926, 20.122], [-4.498, 0.954, 19.94], [-1.982, 5.338, 20.124], [-7.13, 2.12, 19.879], [-11.31, 1.413, 20.577], [-6.14, 4.51, 20.552], [-8.822, 0.276, 20.496], [-3.635, 3.431, 20.563], [-1.101, 3.033, 21.362], [-6.42, 0.012, 21.409], [-9.102, 2.599, 21.613], [-4.195, 5.99, 21.518], [-12.302, 5.249, 21.839], [-5.652, 2.323, 21.897]]}}, {"contact_face": "(001)", "contact_strains_percent": [1.0, -6.5], "area_angstrom2": 74.5, "formula": "Co6Ga64O96Zn78", "electron_barrier_eV": 0.84, "hole_barrier_eV": 3.35, "interface_energy_J_per_m2": 1.28, "rough_electron_barriers_at_the_semiconductors_upper_and_lower_faces_from_the_field_in_its_middle_eV": [0.97, 0.71], "k_mesh": [4, 2, 1], "largest_force_eV_per_angstrom": 0.099, "relaxation_settled": true, "thickest_mixed_layer_angstrom": 0.0, "contact_atoms": 84, "contact_atoms_over_3.6_angstrom_from_the_semiconductors": 61, "structure_from_the_learned_potential": {"lattice_angstrom": [[-1.519, 6.128, 0.0], [-12.153, 0.0, 0.0], [-3.95, -2.316, 38.506]], "species": ["Co", "Co", "Zn", "Zn", "Zn", "Zn", "Zn", "Zn", "Zn", "Zn", "Zn", "Zn", "Zn", "Zn", "Zn", "Zn", "Zn", "Zn", "O", "O", "O", "O", "Ga", "Ga", "Ga", "Ga", "O", "O", "O", "O", "Ga", "Ga", "Ga", "Ga", "O", "O", "O", "O", "O", "O", "O", "O", "Ga", "Ga", "Ga", "Ga", "O", "O", "O", "O", "Ga", "Ga", "Ga", "Ga", "O", "O", "O", "O", "O", "O", "O", "O", "Ga", "Ga", "Ga", "Ga", "O", "O", "O", "O", "Ga", "Ga", "Ga", "Ga", "O", "O", "O", "O", "O", "O", "O", "O", "Ga", "Ga", "Ga", "Ga", "O", "O", "O", "O", "Ga", "Ga", "Ga", "Ga", "O", "O", "O", "O", "O", "O", "O", "O", "Ga", "Ga", "Ga", "Ga", "O", "O", "O", "O", "Ga", "Ga", "Ga", "Ga", "O", "O", "O", "O", "O", "O", "O", "O", "Ga", "Ga", "Ga", "Ga", "O", "O", "O", "O", "Ga", "Ga", "Ga", "Ga", "O", "O", "O", "O", "O", "O", "O", "O", "Ga", "Ga", "Ga", "Ga", "O", "O", "O", "O", "Ga", "Ga", "Ga", "Ga", "O", "O", "O", "O", "O", "O", "O", "O", "Ga", "Ga", "Ga", "Ga", "O", "O", "O", "O", "Ga", "Ga", "Ga", "Ga", "O", "O", "O", "O", "Zn", "Zn", "Zn", "Zn", "Zn", "Zn", "Zn", "Zn", "Zn", "Zn", "Co", "Co", "Zn", "Zn", "Zn", "Zn", "Zn", "Zn", "Zn", "Zn", "Zn", "Zn", "Zn", "Zn", "Zn", "Zn", "Zn", "Zn", "Zn", "Zn", "Zn", "Zn", "Zn", "Zn", "Zn", "Zn", "Zn", "Zn", "Co", "Co", "Zn", "Zn", "Zn", "Zn", "Zn", "Zn", "Zn", "Zn", "Zn", "Zn", "Zn", "Zn", "Zn", "Zn", "Zn", "Zn", "Zn", "Zn", "Zn", "Zn", "Zn", "Zn", "Zn", "Zn", "Zn", "Zn"], "cartesian_positions_angstrom": [[-11.056, 4.91, -14.588], [-4.045, 1.748, -14.593], [-6.482, 5.602, -14.216], [-12.07, 2.552, -14.127], [-2.318, 0.044, -13.865], [-13.524, 5.296, -13.994], [-6.395, 1.682, -13.684], [-10.126, 0.935, -13.492], [-9.177, 5.672, -12.761], [-2.197, 2.613, -13.089], [-4.792, 3.632, -12.905], [-10.072, 3.355, -12.881], [-7.32, 3.928, -12.664], [-4.264, 0.953, -12.312], [-8.332, 1.797, -11.958], [-11.9, 4.856, -12.054], [-12.262, 1.29, -11.908], [-2.831, 4.809, -11.919], [-7.676, 0.233, -10.804], [-10.705, 0.172, -10.731], [-1.412, 0.21, -10.71], [-4.547, 0.157, -10.671], [-4.523, 3.408, -10.262], [-10.632, 3.454, -10.279], [-1.549, 3.372, -10.198], [-7.512, 3.513, -10.203], [-12.15, 2.313, -10.023], [-9.085, 2.39, -9.989], [-6.047, 2.412, -9.854], [-3.038, 2.325, -9.849], [-6.087, 0.515, -9.548], [-3.04, 0.453, -9.481], [-9.146, 0.458, -9.492], [-12.143, 0.41, -9.357], [-4.524, 4.702, -8.871], [-7.619, 4.759, -8.85], [-10.642, 4.692, -8.854], [-1.497, 4.642, -8.802], [-7.615, 0.643, -8.149], [-10.622, 0.622, -8.108], [-4.56, 0.616, -8.092], [-1.504, 0.604, -8.09], [-9.116, 4.865, -7.43], [-6.08, 4.875, -7.408], [-3.046, 4.816, -7.4], [-12.144, 4.809, -7.403], [-12.15, 2.902, -7.164], [-9.113, 2.945, -7.167], [-6.08, 2.964, -7.12], [-3.038, 2.925, -7.101], [-4.571, 1.957, -6.795], [-7.593, 1.968, -6.81], [-1.523, 1.942, -6.78], [-10.617, 1.962, -6.787], [-1.51, 5.197, -6.272], [-10.634, 5.197, -6.277], [-7.61, 5.214, -6.271], [-4.554, 5.21, -6.27], [-10.631, 1.48, -5.034], [-7.6, 1.485, -5.046], [-4.561, 1.48, -5.032], [-1.515, 1.47, -5.024], [-1.519, 4.751, -4.484], [-10.634, 4.751, -4.484], [-7.596, 4.751, -4.484], [-4.557, 4.751, -4.484], [-12.153, 3.757, -4.196], [-9.115, 3.757, -4.196], [-6.076, 3.757, -4.196], [-3.038, 3.757, -4.196], [-12.153, 1.848, -3.866], [-9.115, 1.848, -3.866], [-6.076, 1.848, -3.866], [-3.038, 1.848, -3.866], [-1.519, 6.085, -3.178], [-10.634, 6.085, -3.178], [-7.596, 6.085, -3.178], [-4.557, 6.085, -3.178], [-10.634, 2.013, -2.462], [-7.596, 2.013, -2.462], [-4.557, 2.013, -2.462], [-1.519, 2.013, -2.462], [-10.634, 0.123, -1.775], [-7.596, 0.123, -1.775], [-4.557, 0.123, -1.775], [-1.519, 0.123, -1.775], [-12.153, 4.341, -1.445], [-9.115, 4.341, -1.445], [-6.076, 4.341, -1.445], [-3.038, 4.341, -1.445], [-10.634, 3.348, -1.156], [-7.596, 3.348, -1.156], [-4.557, 3.348, -1.156], [-1.519, 3.348, -1.156], [-12.153, 0.476, -0.616], [-9.115, 0.476, -0.616], [-6.076, 0.476, -0.616], [-3.038, 0.476, -0.616], [-10.634, 2.88, 0.616], [-7.596, 2.88, 0.616], [-4.557, 2.88, 0.616], [-1.519, 2.88, 0.616], [-12.153, 0.008, 1.156], [-9.115, 0.008, 1.156], [-6.076, 0.008, 1.156], [-3.038, 0.008, 1.156], [-12.153, 5.143, 1.445], [-9.115, 5.143, 1.445], [-6.076, 5.143, 1.445], [-3.038, 5.143, 1.445], [-12.153, 3.233, 1.775], [-9.115, 3.233, 1.775], [-6.076, 3.233, 1.775], [-3.038, 3.233, 1.775], [-12.153, 1.343, 2.462], [-9.115, 1.343, 2.462], [-6.076, 1.343, 2.462], [-3.038, 1.343, 2.462], [-10.634, 3.399, 3.178], [-7.596, 3.399, 3.178], [-4.557, 3.399, 3.178], [-1.519, 3.399, 3.178], [-10.634, 1.509, 3.866], [-7.596, 1.509, 3.866], [-4.557, 1.509, 3.866], [-1.519, 1.509, 3.866], [-12.153, 5.727, 4.196], [-9.115, 5.727, 4.196], [-6.076, 5.727, 4.196], [-3.038, 5.727, 4.196], [-10.634, 4.734, 4.484], [-7.596, 4.734, 4.484], [-4.557, 4.734, 4.484], [-1.519, 4.734, 4.484], [-12.155, 1.883, 5.029], [-9.111, 1.878, 5.036], [-6.075, 1.874, 5.041], [-3.04, 1.883, 5.025], [-10.634, 4.277, 6.273], [-7.59, 4.26, 6.262], [-4.558, 4.281, 6.273], [-1.523, 4.284, 6.269], [-3.045, 1.399, 6.778], [-6.078, 1.388, 6.801], [-12.145, 1.413, 6.792], [-9.109, 1.406, 6.803], [-10.63, 0.421, 7.098], [-4.554, 0.408, 7.125], [-7.597, 0.402, 7.133], [-1.52, 0.439, 7.136], [-3.041, 4.662, 7.406], [-12.15, 4.654, 7.408], [-9.114, 4.613, 7.408], [-6.076, 4.619, 7.413], [-3.044, 2.744, 8.082], [-12.16, 2.756, 8.097], [-9.115, 2.742, 8.118], [-6.069, 2.712, 8.144], [-7.573, 4.744, 8.812], [-1.535, 4.839, 8.823], [-4.557, 4.77, 8.862], [-10.651, 4.772, 8.883], [-1.515, 2.935, 9.365], [-7.621, 2.864, 9.485], [-4.531, 2.861, 9.486], [-10.643, 2.923, 9.591], [-10.634, 1.036, 9.813], [-7.6, 0.981, 9.882], [-4.557, 0.984, 9.886], [-1.544, 1.049, 9.922], [-7.595, 6.053, 10.128], [-4.553, 6.101, 10.198], [-10.669, 6.099, 10.208], [-12.148, 0.039, 10.193], [-2.983, 3.114, 10.69], [-12.26, 3.157, 10.728], [-9.087, 3.23, 10.746], [-6.008, 3.127, 10.804], [-3.145, 4.543, 11.944], [-6.054, 4.75, 11.969], [-12.445, 4.503, 12.079], [-1.662, 2.226, 12.096], [-6.062, 2.042, 12.409], [-8.314, 5.55, 12.433], [-8.715, 2.544, 12.444], [-10.739, 6.093, 12.707], [-12.049, 0.396, 12.983], [-2.912, 0.148, 13.06], [-7.493, 1.152, 13.992], [-1.953, 4.265, 13.976], [-12.326, 2.616, 14.336], [-2.939, 2.155, 14.436], [-6.924, 5.602, 14.497], [-9.912, 1.482, 14.566], [-4.378, 4.228, 14.554], [-9.558, 5.075, 14.698], [-5.52, 2.026, 15.093], [-12.198, 5.127, 15.109], [-7.953, 3.186, 15.161], [-1.167, 0.05, 15.268], [-10.504, 3.402, 16.139], [-3.623, 0.36, 16.095], [-2.073, 3.843, 16.347], [-7.504, 0.887, 16.414], [-11.395, 1.161, 16.602], [-6.058, 4.236, 16.558], [-1.66, 1.464, 17.295], [-8.518, 4.544, 17.351], [-11.05, 5.652, 17.352], [-4.208, 2.587, 17.309], [-9.323, 2.083, 17.947], [-3.973, 5.084, 17.915], [-12.179, 3.352, 17.962], [-5.376, 0.297, 17.931], [-1.45, 5.607, 18.303], [-6.747, 2.611, 18.312], [-2.349, 3.361, 18.826], [-7.718, 0.353, 18.856], [-10.165, 4.247, 19.463], [-3.263, 1.138, 19.321], [-10.054, 0.367, 19.807], [-4.632, 3.351, 19.824], [-0.726, 1.602, 19.753], [-7.671, 4.736, 19.832], [-12.709, 4.192, 20.34], [-5.875, 1.148, 20.325], [-3.043, 5.285, 20.371], [-8.398, 2.273, 20.318], [-10.89, 2.533, 21.179], [-5.507, 5.628, 20.992], [-2.439, 2.791, 21.35], [-9.439, 6.092, 21.368], [-11.79, 0.325, 21.703], [-6.434, 3.374, 21.647], [-2.022, 0.551, 22.632], [-8.905, 3.696, 22.292], [-11.391, 4.779, 22.376], [-4.542, 1.693, 22.37], [-9.701, 1.167, 23.072], [-4.192, 4.265, 22.62], [-12.559, 2.259, 23.424], [-7.292, 5.644, 22.809], [-1.644, 4.57, 23.195], [-7.212, 1.67, 23.322]]}, "structure_relaxed_in_r2scan": {"lattice_angstrom": [[-1.519, 6.128, 0.0], [-12.153, 0.0, 0.0], [-3.945, -2.216, 38.699]], "species": ["Co", "Co", "Zn", "Zn", "Zn", "Zn", "Zn", "Zn", "Zn", "Zn", "Zn", "Zn", "Zn", "Zn", "Zn", "Zn", "Zn", "Zn", "O", "O", "O", "O", "Ga", "Ga", "Ga", "Ga", "O", "O", "O", "O", "Ga", "Ga", "Ga", "Ga", "O", "O", "O", "O", "O", "O", "O", "O", "Ga", "Ga", "Ga", "Ga", "O", "O", "O", "O", "Ga", "Ga", "Ga", "Ga", "O", "O", "O", "O", "O", "O", "O", "O", "Ga", "Ga", "Ga", "Ga", "O", "O", "O", "O", "Ga", "Ga", "Ga", "Ga", "O", "O", "O", "O", "O", "O", "O", "O", "Ga", "Ga", "Ga", "Ga", "O", "O", "O", "O", "Ga", "Ga", "Ga", "Ga", "O", "O", "O", "O", "O", "O", "O", "O", "Ga", "Ga", "Ga", "Ga", "O", "O", "O", "O", "Ga", "Ga", "Ga", "Ga", "O", "O", "O", "O", "O", "O", "O", "O", "Ga", "Ga", "Ga", "Ga", "O", "O", "O", "O", "Ga", "Ga", "Ga", "Ga", "O", "O", "O", "O", "O", "O", "O", "O", "Ga", "Ga", "Ga", "Ga", "O", "O", "O", "O", "Ga", "Ga", "Ga", "Ga", "O", "O", "O", "O", "O", "O", "O", "O", "Ga", "Ga", "Ga", "Ga", "O", "O", "O", "O", "Ga", "Ga", "Ga", "Ga", "O", "O", "O", "O", "Zn", "Zn", "Zn", "Zn", "Zn", "Zn", "Zn", "Zn", "Zn", "Zn", "Co", "Co", "Zn", "Zn", "Zn", "Zn", "Zn", "Zn", "Zn", "Zn", "Zn", "Zn", "Zn", "Zn", "Zn", "Zn", "Zn", "Zn", "Zn", "Zn", "Zn", "Zn", "Zn", "Zn", "Zn", "Zn", "Zn", "Zn", "Co", "Co", "Zn", "Zn", "Zn", "Zn", "Zn", "Zn", "Zn", "Zn", "Zn", "Zn", "Zn", "Zn", "Zn", "Zn", "Zn", "Zn", "Zn", "Zn", "Zn", "Zn", "Zn", "Zn", "Zn", "Zn", "Zn", "Zn"], "cartesian_positions_angstrom": [[-11.06, 4.839, -14.621], [-4.024, 1.628, -14.68], [-6.549, 5.476, -14.269], [-12.074, 2.575, -14.072], [-2.321, -0.117, -13.925], [-13.474, 5.067, -13.911], [-6.35, 1.635, -13.765], [-10.121, 0.915, -13.585], [-9.095, 5.629, -13.232], [-2.252, 2.467, -13.22], [-4.818, 3.549, -12.99], [-9.998, 3.31, -12.868], [-7.338, 3.886, -12.626], [-4.296, 0.834, -12.395], [-8.204, 1.644, -12.052], [-11.688, 4.951, -12.026], [-12.246, 1.267, -11.931], [-2.883, 4.766, -11.898], [-7.69, 0.284, -10.727], [-10.706, 0.194, -10.695], [-1.425, 0.199, -10.704], [-4.541, 0.188, -10.675], [-4.516, 3.408, -10.257], [-10.65, 3.465, -10.258], [-1.557, 3.412, -10.221], [-7.569, 3.465, -10.192], [-12.18, 2.327, -10.019], [-9.136, 2.428, -9.871], [-6.041, 2.432, -9.839], [-3.03, 2.342, -9.825], [-6.102, 0.518, -9.577], [-3.04, 0.468, -9.496], [-9.146, 0.505, -9.469], [-12.15, 0.428, -9.36], [-4.53, 4.715, -8.861], [-7.619, 4.762, -8.852], [-10.655, 4.718, -8.817], [-1.505, 4.665, -8.783], [-7.612, 0.661, -8.109], [-10.639, 0.647, -8.084], [-4.559, 0.63, -8.093], [-1.508, 0.621, -8.082], [-9.118, 4.893, -7.434], [-6.084, 4.892, -7.428], [-3.046, 4.838, -7.407], [-12.144, 4.841, -7.405], [-12.155, 2.93, -7.137], [-9.113, 2.977, -7.107], [-6.078, 2.983, -7.101], [-3.044, 2.946, -7.08], [-4.573, 1.967, -6.803], [-7.593, 1.992, -6.8], [-1.526, 1.965, -6.785], [-10.621, 1.991, -6.782], [-1.515, 5.205, -6.258], [-10.638, 5.213, -6.258], [-7.604, 5.219, -6.262], [-4.557, 5.213, -6.264], [-10.634, 1.5, -5.025], [-7.598, 1.504, -5.032], [-4.561, 1.499, -5.028], [-1.516, 1.493, -5.022], [-1.519, 4.751, -4.484], [-10.634, 4.751, -4.484], [-7.596, 4.751, -4.484], [-4.557, 4.751, -4.484], [-12.153, 3.757, -4.196], [-9.115, 3.757, -4.196], [-6.076, 3.757, -4.196], [-3.038, 3.757, -4.196], [-12.153, 1.848, -3.866], [-9.115, 1.848, -3.866], [-6.076, 1.848, -3.866], [-3.038, 1.848, -3.866], [-1.519, 6.085, -3.178], [-10.634, 6.085, -3.178], [-7.596, 6.085, -3.178], [-4.557, 6.085, -3.178], [-10.634, 2.013, -2.462], [-7.596, 2.013, -2.462], [-4.557, 2.013, -2.462], [-1.519, 2.013, -2.462], [-10.634, 0.123, -1.775], [-7.596, 0.123, -1.775], [-4.557, 0.123, -1.775], [-1.519, 0.123, -1.775], [-12.153, 4.341, -1.445], [-9.115, 4.341, -1.445], [-6.076, 4.341, -1.445], [-3.038, 4.341, -1.445], [-10.634, 3.348, -1.156], [-7.596, 3.348, -1.156], [-4.557, 3.348, -1.156], [-1.519, 3.348, -1.156], [-12.153, 0.476, -0.616], [-9.115, 0.476, -0.616], [-6.076, 0.476, -0.616], [-3.038, 0.476, -0.616], [-10.634, 2.88, 0.616], [-7.596, 2.88, 0.616], [-4.557, 2.88, 0.616], [-1.519, 2.88, 0.616], [-12.153, 0.008, 1.156], [-9.115, 0.008, 1.156], [-6.076, 0.008, 1.156], [-3.038, 0.008, 1.156], [-12.153, 5.143, 1.445], [-9.115, 5.143, 1.445], [-6.076, 5.143, 1.445], [-3.038, 5.143, 1.445], [-12.153, 3.233, 1.775], [-9.115, 3.233, 1.775], [-6.076, 3.233, 1.775], [-3.038, 3.233, 1.775], [-12.153, 1.343, 2.462], [-9.115, 1.343, 2.462], [-6.076, 1.343, 2.462], [-3.038, 1.343, 2.462], [-10.634, 3.399, 3.178], [-7.596, 3.399, 3.178], [-4.557, 3.399, 3.178], [-1.519, 3.399, 3.178], [-10.634, 1.509, 3.866], [-7.596, 1.509, 3.866], [-4.557, 1.509, 3.866], [-1.519, 1.509, 3.866], [-12.153, 5.727, 4.196], [-9.115, 5.727, 4.196], [-6.076, 5.727, 4.196], [-3.038, 5.727, 4.196], [-10.634, 4.734, 4.484], [-7.596, 4.734, 4.484], [-4.557, 4.734, 4.484], [-1.519, 4.734, 4.484], [-12.151, 1.87, 5.017], [-9.111, 1.865, 5.028], [-6.074, 1.864, 5.03], [-3.041, 1.871, 5.019], [-10.625, 4.286, 6.262], [-7.586, 4.271, 6.259], [-4.558, 4.275, 6.259], [-1.517, 4.277, 6.254], [-3.035, 1.415, 6.791], [-6.071, 1.399, 6.802], [-12.144, 1.414, 6.792], [-9.109, 1.401, 6.803], [-10.628, 0.416, 7.08], [-4.548, 0.421, 7.112], [-7.587, 0.412, 7.101], [-1.518, 0.425, 7.063], [-3.03, 4.657, 7.406], [-12.147, 4.645, 7.417], [-9.112, 4.627, 7.417], [-6.067, 4.632, 7.414], [-3.045, 2.762, 8.086], [-12.14, 2.764, 8.07], [-9.104, 2.739, 8.11], [-6.068, 2.721, 8.14], [-7.563, 4.766, 8.803], [-1.527, 4.846, 8.801], [-4.562, 4.79, 8.822], [-10.604, 4.798, 8.843], [-1.485, 2.956, 9.428], [-7.608, 2.877, 9.477], [-4.523, 2.896, 9.475], [-10.615, 2.923, 9.56], [-10.634, 1.017, 9.821], [-7.595, 0.986, 9.849], [-4.544, 1.018, 9.885], [-1.551, 1.08, 9.756], [-7.582, 6.073, 10.142], [-4.523, 6.14, 10.171], [-10.662, 6.089, 10.217], [-12.188, 0.074, 10.19], [-3.012, 3.216, 10.704], [-12.165, 3.234, 10.63], [-9.064, 3.214, 10.73], [-6.007, 3.164, 10.797], [-2.998, 4.898, 11.872], [-5.99, 4.772, 11.957], [-12.491, 4.157, 12.217], [-2.558, 2.43, 12.45], [-6.127, 2.057, 12.396], [-8.274, 5.615, 12.439], [-8.709, 2.486, 12.419], [-10.767, 6.018, 12.699], [-11.88, 0.339, 13.009], [-3.054, 0.146, 13.282], [-7.523, 1.13, 14.002], [-1.985, 4.25, 14.018], [-12.375, 2.555, 14.336], [-2.835, 2.125, 14.852], [-6.892, 5.428, 14.47], [-9.966, 1.509, 14.487], [-4.35, 4.167, 14.642], [-9.52, 5.101, 14.792], [-5.498, 1.911, 15.048], [-12.157, 5.109, 15.089], [-8.017, 3.137, 15.159], [-1.178, 0.053, 15.252], [-10.544, 3.353, 16.153], [-3.665, 0.228, 16.181], [-1.982, 3.936, 16.456], [-7.492, 0.915, 16.465], [-11.393, 1.07, 16.625], [-6.105, 4.113, 16.582], [-1.653, 1.429, 17.37], [-8.533, 4.498, 17.415], [-11.057, 5.619, 17.414], [-4.21, 2.532, 17.344], [-9.35, 2.057, 18.013], [-3.981, 5.034, 17.996], [-12.156, 3.309, 18.067], [-5.399, 0.29, 18.003], [-1.458, 5.612, 18.439], [-6.759, 2.595, 18.415], [-2.362, 3.327, 18.887], [-7.722, 0.315, 18.911], [-10.176, 4.221, 19.54], [-3.282, 1.1, 19.395], [-10.052, 0.332, 19.891], [-4.65, 3.324, 19.897], [-0.764, 1.582, 19.858], [-7.665, 4.714, 19.899], [-12.74, 4.162, 20.459], [-5.893, 1.125, 20.434], [-3.076, 5.254, 20.479], [-8.413, 2.234, 20.402], [-10.866, 2.522, 21.226], [-5.509, 5.633, 21.1], [-2.517, 2.765, 21.443], [-9.442, 6.026, 21.456], [-11.784, 0.312, 21.755], [-6.448, 3.344, 21.692], [-2.057, 0.524, 22.81], [-8.898, 3.646, 22.433], [-11.396, 4.751, 22.502], [-4.571, 1.676, 22.524], [-9.681, 1.174, 23.155], [-4.294, 4.245, 22.794], [-12.569, 2.32, 23.201], [-7.252, 5.563, 22.912], [-1.705, 4.596, 23.21], [-7.168, 1.637, 23.383]]}}], "notes_on_the_results": {"notes": ["the search could add or remove atoms at the chemical potentials given, as if from a reservoir, and the interface energy includes what that gained; had the two crystals been their only source, with pure elements left over, the same cells would give 1.32 J/m², or less if those elements reacted in turn", "the valence edge is the highest level on the k-mesh, without spin–orbit coupling, so the gap and the hole barrier may be a little over this method's converged values"]}, "run_times": ["structure search with the learned potential PET-MAD, 4 runs (226 to 244 atoms): 1,863 to 2,028 s each on 16 vCPUs (AMD EPYC).", "r²SCAN relaxation, 4 runs (226 to 244 atoms): 775 to 2,158 s each on 16 vCPUs (Intel Xeon).", "r²SCAN single point (226 atoms): 715 s on 60 vCPUs (Intel Xeon).", "r²SCAN single point (238 atoms): 295 s on 60 vCPUs (Intel Xeon).", "r²SCAN single point, 2 runs (240 to 244 atoms): 396 to 452 s each on 16 vCPUs (Intel Xeon)."]}